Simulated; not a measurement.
{"formula": "Pd3PtCu12", "space_group": "P4/mmm", "property": "Bader charges", "method": {"name": "r²SCAN, with Bader's analysis of the density", "program": "our DFT code", "known_error": "In our tests on over 100 crystals, our DFT code's and VASP's mean charges of an element differed by 0.01 e in the median, and by about 0.3 e at most, in perchlorates, where our DFT code's match a calculation with all the electrons."}, "notes": ["Sites are numbered by element in the order of the structure's list, and are given only where an element's atoms differ by 0.05 e or more.", "A Bader charge is not an oxidation state: in a salt it's usually smaller, and in an alloy it also counts how the atoms share the space.", "Our own script averages the atoms' charges, and gives any maximum of the density on a bond between two like atoms of a non-metal or metalloid to those atoms.", "Electrons between the atoms, as in an electride, count as an atom's unless the density has a maximum there.", "The values leave out spin–orbit coupling."], "structure": {"cell": {"a": 3.678, "c": 14.682}, "sites": [["Pd", "1a", 0, 0, 0], ["Pd", "2g", 0, 0, 0.2496], ["Pt", "1b", 0, 0, 0.5], ["Cu", "1c", 0.5, 0.5, 0], ["Cu", "1d", 0.5, 0.5, 0.5], ["Cu", "2h", 0.5, 0.5, 0.2495], ["Cu", "4i", 0, 0.5, 0.1248], ["Cu", "4i", 0, 0.5, 0.3746]], "relaxed_in": "r²SCAN", "starting_structure": "a calculated one from the Alexandria database"}, "values": {"mean_charges_e": {"Pd": -0.4, "Pt": -0.69, "Cu": 0.16}, "charges_of_unlike_sites_e": {"Cu1": 0.13, "Cu2": 0.23, "Cu3": 0.13, "Cu4": 0.13, "Cu5": 0.18}, "mean_basin_volumes_Å3": {"Pd": 15.6, "Pt": 17.6, "Cu": 11.2}}, "ground_state": {"method": "r²SCAN", "program": "our DFT code", "energy_above_hull_meV_per_atom": 3, "magnetic_order": "none"}, "run_times": {"this_property": ["Our DFT code, r²SCAN single point with Bader charges (16 atoms, 1,014 k-points): 47 s on 16 vCPUs (Intel Xeon)."]}}